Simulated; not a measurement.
{"formula": "La3SiTe2", "space_group": "Fddd", "property": "orbital make-up of the electronic states", "method": {"name": "r²SCAN+rVV10, with Löwdin's projections of the states", "program": "our DFT code", "known_error": "In our tests on 61 crystals, our DFT code and VASP agreed within 0.05 eV on a centre and 1 point on a share nine times in ten, but another choice of orbitals often changes a share by 10 to 60% of itself, and typically moves a centre by 0.1 eV, or by 0.3 for an early metal's d and 0.7 for a metal's p."}, "notes": ["Our DFT code projects the states on free atoms' orbitals, made orthogonal by Löwdin's method, and our own script averages over energy, so counts and shares are approximate.", "A shell's centre is the mean energy of the middle 80% of its filled states, over all its element's atoms, and its marks are the means around their 10% and 90% points. Its count includes its share of the bonds, so a formally empty shell has one too.", "Energies are from the Fermi level, and states are counted down to −12 eV, or −17 for La 5d, Si 3p, Te 5s and Te 5p. A shell may have gaps between its marks, so its centre is a mean and needn't be a level. Weight in a distant band can pull a mark far out, and the centre too.", "Densities of states are of both spins, and are converged to about 5%, except beside narrow peaks and in dips. Those at the Fermi level are averaged over about 0.1 eV, so beside a steep edge they take in its tail.", "The rest of the states lies in shells that aren't named, such as most elements' outer s, or in no orbital, as between the atoms. Most metals' empty p shells aren't projected on, so their neighbours' counts and shares take in part of that weight.", "The d shell of La is wide enough to take in part of the neighbours' states, so its weight in the filled states and at the Fermi level can be too high.", "The f shell of La is empty in the free atom, so its count is mixed in from other states, and its weight in the filled states and at the Fermi level depends much on the projection.", "These states are calculated without spin–orbit coupling, which would split Te 5p."], "structure": {"origin_choice": 2, "cell": {"a": 9.098, "b": 12.803, "c": 27.029}, "sites": [["La", "16e", 0.3521, 0.125, 0.125], ["La", "32h", 0.1142, 0.3645, 0.2125], ["Si", "16g", 0.125, 0.125, 0.0414], ["Te", "16g", 0.125, 0.125, 0.3776], ["Te", "16g", 0.125, 0.125, 0.5443]], "relaxed_in": "r²SCAN+rVV10", "starting_structure": "a calculated one from the Alexandria database"}, "values": {"filled_shells": {"La 5d": {"electrons_per_atom": 2.1, "centre_eV": -2.65, "lower_mark_eV": null, "upper_mark_eV": -0.6}, "La 4f": {"electrons_per_atom": 0.2, "centre_eV": -2.01, "lower_mark_eV": -4.5, "upper_mark_eV": -0.4}, "Si 3p": {"electrons_per_atom": 3.1, "centre_eV": -1.42, "lower_mark_eV": -2.1, "upper_mark_eV": -1.1}, "Te 5s": {"electrons_per_atom": 1.6, "centre_eV": -11.85, "lower_mark_eV": -12.1, "upper_mark_eV": -11.7}, "Te 5p": {"electrons_per_atom": 4.4, "centre_eV": -3.58, "lower_mark_eV": -4.4, "upper_mark_eV": -2.7}}, "states_at_the_fermi_level_per_eV_per_atom": 0.38, "mean_states_per_eV_per_atom_in_ranges_from_the_fermi_level": {"−1.5 to 0 eV": 0.55, "−0.3 to 0 eV": 0.3, "0 to 0.3 eV": 0.45, "0 to 1.5 eV": 0.84}, "shares_at_the_fermi_level_percent": {"La 5d": 76, "La 4f": 10, "Te 5p": 5, "Si 3p": 5, "the rest": 4}, "states_at_the_fermi_level_per_eV_per_atom_of_its_element": {"La 5d": 0.57, "La 4f": 0.075, "Si 3p": 0.1, "Te 5s": 0.002, "Te 5p": 0.059}}, "ground_state": {"method": "r²SCAN+rVV10", "program": "our DFT code", "energy_above_hull_meV_per_atom": 0, "magnetic_order": "none"}, "notes_on_the_results": {"notes": ["Part of La 5d lies far down, among the s bands, which pull its lower mark down to −7.4 eV, so that isn't given as a value.", "Within 1.5 eV of the Fermi level the density of states, per eV and atom and averaged over about 0.1 eV, is highest (2.29) at the upper end of that range. Within 1.5 eV of the Fermi level it is lowest (0.029) at −0.90 eV."]}, "run_times": {"this_property": ["Our DFT code, r²SCAN+rVV10 single point with density of states (24 atoms, 5×5×5 k-mesh, 9×9×9 k-mesh for the density of states): 3.8 min on 16 vCPUs (AMD EPYC)."]}}